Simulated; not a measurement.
{"step": "H in the O vacancy + H on a nearby anion → the vacancy + H₂, in a cell of charge +2", "site": "a vacancy of O", "place": "5.1 Å into the amorphous Al₂O₃ from interface 1, amorphous InGaZnO₄ under amorphous Al₂O₃", "stack": "amorphous Al₂O₃ on amorphous InGaZnO₄", "series": ["the reactions of one O vacancy (at O79, a vacancy of O) in a stack of amorphous Al₂O₃ on amorphous InGaZnO₄, by the reagent", "the step H in the O vacancy + H on a nearby anion → the vacancy + H₂, in a cell of charge +2, at the O vacancy of amorphous Al₂O₃ in a stack of amorphous Al₂O₃ on amorphous InGaZnO₄, by its depth at interface 1, amorphous InGaZnO₄ under amorphous Al₂O₃", "H in the O vacancy + H on a nearby anion → the vacancy + H₂, in a cell of charge +2, at the vacancy that O79 leaves in a stack of amorphous Al₂O₃ on amorphous InGa₃Zn₂O₈, and in stacks made from the same glass, by the channel's share of In among In and Ga"], "model": "The clean cell has 270 atoms and is 11.0 × 11.0 Å in the plane. It repeats 14 Å of amorphous InGaZnO₄ and 11 Å of amorphous Al₂O₃, with no vacuum. The periodic stack has 14 Å of amorphous InGaZnO₄ and 11 Å of amorphous Al₂O₃, with two abrupt interfaces and no hydrogen. Both glasses were melted and quenched together, with walls to keep their cations from mixing, on the learned potential NEP89, and then annealed on the learned potential PET-MAD, while a restraint kept the layers from polarising along the normal. This one was chosen from 8 that r²SCAN relaxed, by their energies, gaps, built-in fields and odd coordinations. r²SCAN aged it by keeping whichever of 630 local disturbances lowered it, and relaxed its atoms and its period at a fixed area. The disorder of so small a cell leaves a built-in field of about 0.4 V/nm in the amorphous InGaZnO₄, in r²SCAN. It is one model of many possible local structures.", "method": "Plane-wave PAW DFT in our DFT code, with waves that fade out about a cutoff of 510 eV and end at 561, the one k-point (¼, ¼, ¼) and 0.01 eV of Gaussian smearing. A model of springs sketched routes for this step, with its possible partners and the sides from which they meet. A learned potential followed those, and proposed 2 routes. The meta-GGA r²SCAN took a single point at each one's top, and relaxed the ends of the lowest 1, with all atoms free in a fixed lattice. It ran a climbing-image nudged elastic band of five inner images on 1 of them. The screened hybrid HSE06 then relaxed that route's ends and band again. The values in the double range-separated hybrid HISS are single points on HSE06's structures. A charge's periodic images are removed by this study's own solution of Komsa and Pasquarello's model for layered dielectrics. A band edge is the bulk's in the same functional, lined up by the potential in its layer. Every functional's start, top and end were solved with a search for lower electronic states. This is one step at one site of one model, and another mechanism can be lower. The energies have no vibrations, tunnelling or temperature.", "known_errors": "Against 10 measured activation energies of H₂'s reaction with dangling bonds and of the H's loss, with zero-point terms, HSE06 was 0.35 eV off on average (16% of their size). That missed our marks, but beat predicting no change between like cases. The others' mean misses were: HISS 0.36 eV (17%), r²SCAN 0.39 eV (18%). At the Si and Ge of a channel, its barriers counted from H₂ in the gas were on average 0.33 eV too low (21%), and its energies to free an H atom 0.48 eV too high (18%). Some of the measured barriers count from H₂ dissolved in the oxide, which could move that first error by 0.1 eV (6%) either way. Those are all in Si, SiGe, SiC or SiO₂, and no other material's, passivant's or step's energy was checked. In 162 cases drawn at random, a wider search from another seed found a top over 0.1 eV lower in r²SCAN for 11, by up to 1.05 eV (65% of its barrier). In 124 cases, VASP's r²SCAN barrier on the same structures differed by 0.01 eV on average (0.9%).", "conventions": "The reaction energy is the end's less the start's. Each is this route's own local minimum, with the reactants or the products side by side, and their lowest form can lie well under it. Atoms keep their numbers in the clean stack, but for added ones and the site's own H, which follow those, and z runs across the layers. Each near atom is given in one periodic image, so a bond may cross the cell's edge. An IAO charge is an atom's charge in our DFT code's intrinsic atomic orbitals. This thin cell's gap is wider than the bulk's, so it can hold a carrier on atoms that it would leave in a thick layer.", "bonds_in_HSE06": {"broken": ["O98–H272", "Al154–H271", "Al192–O216"], "formed": ["O62–Al154", "Al192–O260", "H271–H272"]}, "barrier_eV": {"HSE06": 1.75, "HISS": 1.82, "r²SCAN": 1.71}, "reverse_barrier_eV": {"HSE06": 0.47, "HISS": 0.53, "r²SCAN": 0.45}, "reaction_energy_eV": {"HSE06": 1.28, "HISS": 1.29, "r²SCAN": 1.26}, "agreement_of_the_functionals": {"spread_of_the_barrier": "0.11 eV, or 6% of HSE06's barrier", "all_give_the_reaction_energy_one_sign": true}, "paths": {"HSE06": {"distance_along_it_angstrom": [0.0, 0.52, 1.07, 1.69, 2.24, 3.04, 3.92], "uncorrected_energy_eV": [0.0, 0.06, 0.29, 0.97, 1.74, 1.36, 1.26], "lengths_angstrom": {"O62–Al154": [2.72, 2.64, 2.46, 2.25, 2.08, 2.04, 2.07], "O98–H272": [0.97, 0.97, 0.98, 0.99, 1.36, 2.03, 2.53], "Al154–H271": [1.66, 1.66, 1.65, 1.66, 1.76, 1.9, 2.11], "Al156–H271": [1.95, 1.95, 2.14, 2.44, 2.61, 2.66, 2.43], "Al174–H271": [3.03, 3.06, 3.07, 3.03, 2.94, 3.21, 3.42], "Al192–O216": [1.93, 2.11, 2.41, 2.54, 2.62, 2.62, 2.57], "Al192–O260": [2.45, 2.18, 2.01, 1.96, 1.94, 1.92, 1.93], "H271–H272": [2.88, 2.71, 2.26, 1.57, 0.94, 0.77, 0.76]}}, "r²SCAN": {"distance_along_it_angstrom": [0.0, 0.75, 1.53, 2.2, 2.74, 3.34, 3.97], "uncorrected_energy_eV": [0.0, 0.13, 0.8, 1.69, 1.45, 1.27, 1.24], "lengths_angstrom": {"O62–Al154": [2.73, 2.58, 2.32, 2.1, 2.05, 2.08, 2.09], "O98–H272": [0.97, 0.98, 0.98, 1.36, 1.84, 2.24, 2.56], "Al154–H271": [1.66, 1.66, 1.65, 1.76, 1.86, 1.96, 2.12], "Al156–H271": [1.94, 2.01, 2.38, 2.6, 2.63, 2.63, 2.41], "Al174–H271": [3.04, 3.08, 3.06, 2.95, 3.09, 3.35, 3.43], "Al192–O216": [1.95, 2.32, 2.51, 2.61, 2.63, 2.59, 2.57], "Al192–O260": [2.43, 2.06, 1.97, 1.94, 1.93, 1.93, 1.93], "H271–H272": [2.9, 2.57, 1.73, 0.94, 0.78, 0.77, 0.76]}}}, "hydrogen's_vibrations_in_r²SCAN": {"moving_atoms_with_all_others_held": ["H271", "H272"], "harmonic_modes_per_cm": {"start": [648, 849, 1019, 1049, 1649, 3547], "top": ["745i", 577, 1202, 1314, 1745, 1913], "end": [254, 513, 606, 753, 1002, 4068]}, "zero_point_energy_to_add_eV": {"barrier": {"H": -0.124, "D": -0.088}, "reverse_barrier": {"H": -0.028, "D": -0.02}, "reaction_energy": {"H": -0.097, "D": -0.069}}}, "rates": {"about": "Estimates as (kT/h) exp(−barrier/kT), with any zero-point term above, and with no entropy or tunnelling. They are for atoms that already lie as at that end, so the supply of a reactant isn't in them. A barrier under 0.15 eV has none, nor has a path with no top between its ends, or an end that is held or that lies over a dip. The isotope ratio is from the harmonic partition functions of the modes above. An error of 0.1 eV is a factor of 18 at 125 °C, and of 6 at 400 °C.", "forward at 125 °C": {"log10_per_second": {"HSE06": -7.7, "HISS": -8.5, "r²SCAN": -7.2}, "spread_in_decades": 1.3, "rate_over_that_with_D_for_every_moving_H": 3.2}, "forward at 400 °C": {"log10_per_second": {"HSE06": 1.0, "HISS": 0.4, "r²SCAN": 1.3}, "spread_in_decades": 0.9, "rate_over_that_with_D_for_every_moving_H": 2.2}, "reverse at 125 °C": {"log10_per_second": {"HSE06": 7.3, "HISS": 6.6, "r²SCAN": 7.6}, "spread_in_decades": 1.0, "rate_over_that_with_D_for_every_moving_H": 1.9}, "reverse at 400 °C": {"log10_per_second": {"HSE06": 9.8, "HISS": 9.4, "r²SCAN": 10.0}, "spread_in_decades": 0.6, "rate_over_that_with_D_for_every_moving_H": 1.9}}, "electrons_in_HSE06": {"gap of amorphous InGaZnO₄, eV": 2.62, "start": {"iao_charges": {"H271": -0.24, "H272": 0.4, "Al154": 1.2, "Al161": 1.37, "Al156": 1.25, "Al174": 1.35, "O98": -0.73}}, "top": {"iao_charges": {"H271": -0.17, "H272": 0.26, "Al154": 1.25, "Al161": 1.38, "Al156": 1.32, "Al174": 1.35, "O98": -0.87}}, "end": {"iao_charges": {"H271": 0.1, "H272": 0.03, "Al154": 1.28, "Al161": 1.37, "Al156": 1.3, "Al174": 1.35, "O98": -0.91}}}, "ends_in_HSE06": {"start": [{"atom": "H271", "bonds_angstrom": {"Al154": 1.659}}, {"atom": "H272", "bonds_angstrom": {"O98": 0.968}}, {"atom": "Al154", "bonds_angstrom": {"H271": 1.659, "O205": 1.757, "O215": 1.786, "O210": 1.859, "O98": 2.129}}, {"atom": "Al161", "bonds_angstrom": {"O217": 1.808, "O244": 1.81, "O255": 1.814, "O71": 1.82}, "bond_angles_degrees": [96.6, 99.7, 103.9, 108.6, 110.7, 135.4]}, {"atom": "Al156", "bonds_angstrom": {"O239": 1.796, "O212": 1.801, "O228": 1.849, "O196": 1.852, "O210": 2.022}}, {"atom": "Al174", "bonds_angstrom": {"O196": 1.699, "O270": 1.772, "O217": 1.816, "O236": 1.844}, "bond_angles_degrees": [84.9, 95.3, 107.3, 109.9, 119.3, 135.4]}, {"atom": "O98", "bonds_angstrom": {"H272": 0.968, "Al157": 1.944, "Al192": 2.034, "Al154": 2.129}, "bond_angles_degrees": [79.3, 100.2, 105.4, 107.4, 109.6, 149.1]}], "end": [{"atom": "H271", "bonds_angstrom": {"H272": 0.764}}, {"atom": "H272", "bonds_angstrom": {"H271": 0.764}}, {"atom": "Al154", "bonds_angstrom": {"O215": 1.749, "O205": 1.758, "O210": 1.851, "O98": 1.922, "O62": 2.068}}, {"atom": "Al161", "bonds_angstrom": {"O255": 1.788, "O217": 1.795, "O244": 1.801, "O71": 1.826}, "bond_angles_degrees": [98.4, 98.8, 106.9, 109.8, 111.9, 131.0]}, {"atom": "Al156", "bonds_angstrom": {"O239": 1.75, "O212": 1.795, "O228": 1.813, "O196": 1.838, "O210": 1.966}}, {"atom": "Al174", "bonds_angstrom": {"O196": 1.714, "O270": 1.763, "O217": 1.81, "O236": 1.86}, "bond_angles_degrees": [84.1, 92.9, 109.2, 111.6, 118.8, 136.4]}, {"atom": "O98", "bonds_angstrom": {"Al157": 1.83, "Al192": 1.866, "Al154": 1.922}, "bond_angles_degrees": [79.0, 99.4, 158.3]}]}, "near_atoms_in_HSE06_angstrom": {"start": {"H272": [-0.99, 0.67, -0.45], "H271": [0.96, -1.06, 0.78], "O98": [-0.29, 0.74, -1.12], "Al154": [0.67, -1.14, -0.85], "O217": [-0.68, 0.72, 1.72], "O215": [-0.92, -1.57, -1.56], "Al174": [0.69, 1.88, 1.44], "O210": [2.28, -0.28, -1.17], "O196": [2.22, 1.28, 1.03], "Al192": [-0.87, -0.23, -2.81], "Al161": [-0.77, -0.87, 2.58], "Al157": [-0.17, 2.63, -1.55], "Al156": [2.82, -0.46, 0.77], "O270": [0.15, 3.05, 0.23], "O62": [0.84, 0.03, -3.29], "O205": [1.49, -2.63, -1.3], "Al182": [2.12, 0.94, -2.47], "O71": [-0.75, -2.62, 2.07], "Al151": [-1.75, 2.23, 2.26], "O230": [-2.65, 2.18, -1.08], "O115": [1.54, 2.61, -2.05], "O260": [-0.93, 2.18, -3.25], "O212": [3.0, -0.81, 2.52], "O244": [0.42, -0.57, 3.9], "O236": [-0.02, 2.8, 2.88], "O228": [3.62, -1.99, 0.11], "Al171": [3.22, -1.88, -1.76], "O255": [-2.44, -0.88, 3.29], "O239": [4.42, 0.28, 0.45], "Al189": [3.99, 1.94, 0.85], "O216": [-0.81, -1.51, -4.27], "Al176": [5.47, -1.15, 0.07], "Al191": [-2.61, -2.11, 4.57]}, "top, those over 0.1 Å from the start": {"H272": [0.0, 0.0, 0.0], "H271": [0.36, -0.77, 0.42], "O98": [-0.19, 0.84, -1.05], "Al154": [0.68, -1.08, -1.29], "O217": [-0.64, 0.79, 1.86], "O215": [-0.97, -1.44, -1.75], "Al174": [0.73, 1.93, 1.52], "Al192": [-0.94, 0.22, -2.62], "Al157": [-0.08, 2.64, -1.4], "Al156": [2.92, -0.41, 0.74], "O270": [0.25, 3.13, 0.32], "O62": [0.82, -0.11, -3.12], "O260": [-0.89, 2.06, -3.21], "O236": [0.01, 2.88, 2.93], "O216": [-0.75, -1.63, -4.46]}, "end, those over 0.1 Å from the start": {"H272": [0.63, -0.7, 0.75], "H271": [0.78, -1.45, 0.75], "O98": [0.0, 0.84, -1.15], "Al154": [0.67, -0.95, -1.3], "O217": [-0.62, 0.72, 1.81], "O215": [-0.97, -1.38, -1.7], "O210": [2.37, -0.25, -1.12], "Al192": [-0.92, 0.24, -2.66], "Al161": [-0.81, -0.84, 2.68], "Al157": [-0.11, 2.65, -1.43], "Al156": [2.97, -0.4, 0.74], "O270": [0.22, 3.12, 0.3], "O62": [0.86, -0.1, -3.17], "O205": [1.46, -2.52, -1.23], "Al182": [2.02, 1.06, -2.33], "O115": [1.55, 2.79, -2.04], "O260": [-0.9, 2.08, -3.23], "O239": [4.54, 0.33, 0.49], "O216": [-0.76, -1.6, -4.44]}}, "run_times": ["r²SCAN relaxation in our DFT code (270 atoms): 71 s on 16 vCPUs (AMD EPYC).", "r²SCAN single point with a search for lower states in our DFT code, 4 runs (270 to 271 atoms): 135 to 250 s each on 16 vCPUs (AMD EPYC, Intel Xeon).", "sketches of the reaction's routes from a model of springs: 4 s on 2 vCPUs (AMD EPYC).", "searches for saddles and their ends with a learned potential, and not DFT (271 atoms): 64 s on one shared H100.", "r²SCAN single point in our DFT code, 2 runs (271 atoms): 60 to 68 s each on 16 vCPUs (AMD EPYC, Intel Xeon).", "r²SCAN relaxation of a reaction's end in our DFT code, 2 runs (271 atoms): 129 to 158 s each on 16 vCPUs (AMD EPYC).", "r²SCAN elastic band in our DFT code (271 atoms): 1,059 s on 16 vCPUs (AMD EPYC).", "HSE06 relaxation in our DFT code (270 atoms): 19 s on one H200.", "HSE06 single point with a search for lower states in our DFT code, 4 runs (270 to 271 atoms): 35 to 45 s each on one H200.", "HSE06 relaxation of a reaction's end in our DFT code (271 atoms): 18 s on one H200.", "HSE06 relaxation of a reaction's end in our DFT code (271 atoms): 17 s on one H100.", "HSE06 elastic band in our DFT code (271 atoms): 102 s on one H200.", "HISS single point with a search for lower states in our DFT code, 3 runs (271 atoms): 59 to 70 s each on one H200.", "HISS single point with a search for lower states in our DFT code (270 atoms): 63 s on one H100.", "r²SCAN displacements of hydrogen in our DFT code, 3 runs (271 atoms): 415 to 861 s each on 16 vCPUs (AMD EPYC, Intel Xeon)."]}